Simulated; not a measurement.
{"material": "amorphous Sc₀.₆Y₀.₄O₁.₅ on GaN", "family": "amorphous insulators on GaN and silicon carbide", "design": {"channel": "GaN", "host": "Sc", "guest": "Y", "share": 0.4, "nitrogen": 0}, "what": "one cell of amorphous Sc₀.₆Y₀.₄O₁.₅", "formula": "Sc24Y16O60", "method": "Quenched from the melt with the learned potential PET-MAD, which also gave the vibrations, and relaxed with its cell in r²SCAN (our DFT code). The gap with vibrations is from one snapshot, so its difference from the gap at rest is noisy. A gap is at Γ. It passes over one filled level for every 20 anions, and up to as many empty ones that are spread over fewer than ten atoms. The optical permittivity is from r²SCAN in VASP.", "check_against_measurements": {"summary": "Barriers for holes were compared with 18 photoemission values from three groups, mostly of simple oxides on GaN. A change of insulator within one group's values was 0.63 eV off, against 1.03 eV for predicting no change, but among the metal oxides alone it was hardly better than predicting no change. Barriers for electrons failed the same check (1.6 eV off, no better than no change), and oxynitrides, the interface's own dipole and the other properties are unchecked.", "properties": {"barrier for holes": {"bar": "missed, with an error in a change of 0.63 eV, where 0.5 was allowed and predicting no change gives 1.03", "least_change_taken_as_resolved": "0.65 eV"}}, "failed": {"barrier for electrons": "an error in a change of 1.63 eV, against a bar of 0.50 and 1.60 for predicting no change"}}, "known_limit": "Against 12 measured cases on GaN and SiC, ten of this method's conduction edges were within about 0.8 eV, as often high as low. MgO's was about 3 eV too low, and that of an oxide of Al and Ti 1.5 eV too high. So a change in the barrier for electrons between insulators was no better than predicting none.", "caveats": ["By our own rule, a cell is partly crystallised if its cations' strongest Bragg peak is over half a perfect crystal's. Glassy ones have 0.15 to 0.4 of it, and some lie between.", "The hybrid's gaps of these glasses can miss those of real films by about 2 eV either way. Silica's is 9.9 eV against a measured 8.9 (Afanas'ev and Stesmans, 2000), and MgO's barriers on GaN are 2.3 eV for holes and 0.1 for electrons, against a measured 1.2 and 2.8 (Supardan and colleagues, 2019)."], "quench_ps": 13.8, "partly_crystallised": false, "density_g_cm3": 4.276, "optical_permittivity_zz": 4.007, "gap_ev": {"r2scan": 4.172, "hse06": 5.258, "dielectric_dependent_pbe0": 6.002, "dielectric_dependent_pbe0_with_vibrations": 5.793}, "cations": {"Sc": {"anions_around": 5.833, "median_bond_angstrom": 2.099}, "Y": {"anions_around": 6.375, "median_bond_angstrom": 2.294}}, "largest_force_left_ev_angstrom": 0.025, "structure_from_learned_potential": {"lattice_angstrom": [[11.063, 0.0, 0.0], [0.0, 11.063, 0.0], [0.0, 0.0, 11.063]], "sites_fractional": [["Sc", 0.5331, 0.4845, 0.712], ["Sc", 0.2999, 0.864, 0.309], ["Sc", 0.6527, 0.0493, 0.0362], ["Y", 0.846, 0.4501, 0.7874], ["Y", 0.0306, 0.706, 0.6229], ["O", 0.6811, 0.092, 0.6136], ["O", 0.1277, 0.5509, 0.4848], ["Sc", 0.2141, 0.1821, 0.4476], ["O", 0.1291, 0.7956, 0.4782], ["O", 0.1758, 0.6632, 0.0018], ["O", 0.1552, 0.2717, 0.618], ["O", 0.0296, 0.9382, 0.0162], ["O", 0.9009, 0.8505, 0.5438], ["Sc", 0.0611, 0.6288, 0.3248], ["O", 0.937, 0.4614, 0.9635], ["O", 0.7369, 0.3226, 0.8911], ["O", 0.8281, 0.0988, 0.9765], ["O", 0.4518, 0.6147, 0.8162], ["Y", 0.7992, 0.2195, 0.503], ["O", 0.6467, 0.4731, 0.3433], ["Y", 0.7568, 0.5368, 0.5049], ["O", 0.8046, 0.7345, 0.9523], ["Sc", 0.3946, 0.9086, 0.0508], ["O", 0.4826, 0.337, 0.1966], ["Sc", 0.1153, 0.4915, 0.9979], ["O", 0.7358, 0.9605, 0.1809], ["Y", 0.8178, 0.605, 0.1033], ["Sc", 0.0357, 0.1479, 0.6919], ["O", 0.449, 0.7924, 0.1998], ["O", 0.4697, 0.9963, 0.3605], ["O", 0.4635, 0.3563, 0.829], ["O", 0.8618, 0.0012, 0.7591], ["O", 0.6575, 0.3776, 0.5873], ["Y", 0.5587, 0.3557, 0.9957], ["O", 0.8907, 0.3885, 0.439], ["Y", 0.5024, 0.3821, 0.4561], ["Sc", 0.2806, 0.6618, 0.8388], ["Y", 0.196, 0.1612, 0.0499], ["O", 0.6937, 0.7186, 0.2455], ["O", 0.4998, 0.0381, 0.1381], ["Sc", 0.7584, 0.155, 0.7999], ["O", 0.0108, 0.2239, 0.1203], ["O", 0.1432, 0.9905, 0.6615], ["O", 0.9633, 0.9278, 0.3078], ["O", 0.9357, 0.5289, 0.635], ["Sc", 0.8525, 0.2899, 0.0292], ["Sc", 0.5396, 0.7879, 0.5532], ["Sc", 0.5898, 0.8942, 0.2634], ["O", 0.5655, 0.8859, 0.9642], ["O", 0.2408, 0.3554, 0.0326], ["Sc", 0.0438, 0.4042, 0.5385], ["O", 0.3815, 0.7813, 0.4604], ["O", 0.3817, 0.5131, 0.3456], ["Sc", 0.8346, 0.7996, 0.3422], ["O", 0.4329, 0.9615, 0.6169], ["O", 0.6285, 0.8354, 0.7132], ["O", 0.2182, 0.0017, 0.4231], ["O", 0.3784, 0.4383, 0.6126], ["O", 0.6937, 0.5645, 0.7603], ["Y", 0.9097, 0.0503, 0.1688], ["Sc", 0.5206, 0.0831, 0.5066], ["Y", 0.6188, 0.7046, 0.883], ["O", 0.2416, 0.7204, 0.6706], ["O", 0.9575, 0.7144, 0.1881], ["O", 0.2759, 0.1919, 0.2407], ["O", 0.6775, 0.2297, 0.0997], ["Sc", 0.7625, 0.9265, 0.6246], ["Y", 0.2661, 0.3924, 0.2336], ["Sc", 0.1118, 0.7912, 0.1136], ["Y", 0.4818, 0.9785, 0.8077], ["O", 0.3909, 0.2107, 0.4684], ["O", 0.1844, 0.4951, 0.8236], ["O", 0.887, 0.2627, 0.6988], ["O", 0.0271, 0.8007, 0.8035], ["O", 0.8955, 0.6491, 0.4124], ["O", 0.3336, 0.0579, 0.9376], ["O", 0.0856, 0.4849, 0.2019], ["O", 0.5991, 0.116, 0.8711], ["O", 0.126, 0.323, 0.3781], ["Sc", 0.9725, 0.336, 0.272], ["Sc", 0.6939, 0.3132, 0.2559], ["Sc", 0.0352, 0.9554, 0.467], ["Y", 0.5342, 0.6, 0.231], ["O", 0.5521, 0.6097, 0.5449], ["O", 0.9798, 0.1228, 0.5142], ["O", 0.2393, 0.9312, 0.144], ["O", 0.6099, 0.2106, 0.3883], ["O", 0.8432, 0.2002, 0.2987], ["O", 0.8299, 0.4095, 0.1714], ["Sc", 0.9001, 0.8778, 0.8974], ["Sc", 0.2649, 0.8835, 0.5734], ["O", 0.3297, 0.8371, 0.8823], ["Sc", 0.4517, 0.1601, 0.2613], ["Y", 0.1669, 0.9504, 0.8532], ["Y", 0.3139, 0.601, 0.5154], ["Y", 0.2752, 0.3342, 0.7754], ["O", 0.6124, 0.5501, 0.0512], ["O", 0.669, 0.8665, 0.4501], ["O", 0.1277, 0.163, 0.8531], ["O", 0.1983, 0.7228, 0.2597]]}, "structure_after_r2scan": {"lattice_angstrom": [[10.962, 0.043, 0.16], [0.043, 10.956, -0.097], [0.16, -0.097, 11.196]], "sites_fractional": [["Sc", 0.5317, 0.4815, 0.7137], ["Sc", 0.2997, 0.8595, 0.3067], ["Sc", 0.6535, 0.046, 0.0354], ["Y", 0.8526, 0.4548, 0.7925], ["Y", 0.0298, 0.711, 0.6208], ["O", 0.6777, 0.0938, 0.616], ["O", 0.1278, 0.5525, 0.4848], ["Sc", 0.206, 0.1822, 0.451], ["O", 0.1327, 0.7943, 0.4733], ["O", 0.1734, 0.6663, 0.0018], ["O", 0.155, 0.2758, 0.6189], ["O", 0.032, 0.9397, 0.0151], ["O", 0.9027, 0.8545, 0.5408], ["Sc", 0.0627, 0.63, 0.3273], ["O", 0.9381, 0.4634, 0.9687], ["O", 0.7414, 0.3247, 0.8933], ["O", 0.8301, 0.0882, 0.971], ["O", 0.4505, 0.6144, 0.8206], ["Y", 0.7975, 0.2216, 0.5031], ["O", 0.6461, 0.4724, 0.3465], ["Y", 0.7551, 0.537, 0.5099], ["O", 0.8049, 0.7372, 0.9525], ["Sc", 0.3937, 0.9072, 0.0496], ["O", 0.4865, 0.3333, 0.199], ["Sc", 0.1179, 0.492, 0.0039], ["O", 0.7354, 0.957, 0.1776], ["Y", 0.8169, 0.6056, 0.1014], ["Sc", 0.0354, 0.1489, 0.6915], ["O", 0.4493, 0.7886, 0.1935], ["O", 0.4703, 0.9932, 0.3593], ["O", 0.4644, 0.3525, 0.8276], ["O", 0.8638, 0.0064, 0.7531], ["O", 0.6554, 0.374, 0.5848], ["Y", 0.5579, 0.3452, 0.9927], ["O", 0.8898, 0.3902, 0.4409], ["Y", 0.5011, 0.38, 0.4588], ["Sc", 0.277, 0.6631, 0.838], ["Y", 0.1985, 0.1599, 0.0515], ["O", 0.6914, 0.7158, 0.2474], ["O", 0.498, 0.0369, 0.1376], ["Sc", 0.7571, 0.1582, 0.7989], ["O", 0.0097, 0.2238, 0.1187], ["O", 0.1432, 0.9928, 0.6588], ["O", 0.9643, 0.929, 0.3045], ["O", 0.9346, 0.5331, 0.6357], ["Sc", 0.8564, 0.2911, 0.0295], ["Sc", 0.5391, 0.7887, 0.5546], ["Sc", 0.5894, 0.8882, 0.2603], ["O", 0.5673, 0.8881, 0.9597], ["O", 0.2461, 0.3558, 0.0357], ["Sc", 0.0423, 0.4051, 0.5387], ["O", 0.3858, 0.7789, 0.4558], ["O", 0.3808, 0.51, 0.349], ["Sc", 0.8338, 0.7985, 0.3413], ["O", 0.4335, 0.96, 0.6178], ["O", 0.6295, 0.8335, 0.7133], ["O", 0.2203, 0.0005, 0.4211], ["O", 0.3766, 0.4371, 0.617], ["O", 0.6949, 0.5616, 0.7573], ["Y", 0.9075, 0.0504, 0.1688], ["Sc", 0.5205, 0.081, 0.5033], ["Y", 0.6197, 0.7021, 0.8831], ["O", 0.2415, 0.7257, 0.6705], ["O", 0.9547, 0.7137, 0.1917], ["O", 0.2732, 0.1908, 0.2387], ["O", 0.6856, 0.2263, 0.0991], ["Sc", 0.7616, 0.928, 0.6254], ["Y", 0.2667, 0.3915, 0.2357], ["Sc", 0.1083, 0.795, 0.116], ["Y", 0.4845, 0.9807, 0.8075], ["O", 0.387, 0.2076, 0.4654], ["O", 0.1822, 0.4947, 0.8281], ["O", 0.8858, 0.2672, 0.6967], ["O", 0.0242, 0.8083, 0.8], ["O", 0.8938, 0.6505, 0.4154], ["O", 0.3358, 0.0598, 0.937], ["O", 0.086, 0.4842, 0.2035], ["O", 0.597, 0.1228, 0.8782], ["O", 0.1241, 0.3246, 0.3781], ["Sc", 0.971, 0.3375, 0.2733], ["Sc", 0.6918, 0.3114, 0.2556], ["Sc", 0.036, 0.9559, 0.4613], ["Y", 0.5331, 0.5927, 0.2313], ["O", 0.5486, 0.608, 0.5504], ["O", 0.9914, 0.1297, 0.5099], ["O", 0.2389, 0.9337, 0.147], ["O", 0.6109, 0.2073, 0.3897], ["O", 0.8436, 0.1992, 0.3016], ["O", 0.8304, 0.4091, 0.1737], ["Sc", 0.8965, 0.8879, 0.8991], ["Sc", 0.2662, 0.8864, 0.5687], ["O", 0.3298, 0.8385, 0.883], ["Sc", 0.4477, 0.1564, 0.2647], ["Y", 0.1666, 0.9517, 0.8491], ["Y", 0.315, 0.6007, 0.5187], ["Y", 0.2743, 0.3319, 0.7756], ["O", 0.6142, 0.5444, 0.0503], ["O", 0.6689, 0.8678, 0.4513], ["O", 0.1283, 0.1653, 0.8502], ["O", 0.1983, 0.721, 0.2533]]}, "run_times": ["r²SCAN and HSE06 on the channel's crystal in our DFT code (4 atoms): 11 s on 16 vCPUs (Intel Xeon).", "melt, quench and vibrations of the glass with PET-MAD, 6 runs (100 atoms): 2,386 to 2,491 s each on 4 vCPUs (AMD EPYC).", "r²SCAN relaxation of the glass in our DFT code, 6 runs (100 atoms): 140 to 402 s each on 16 vCPUs (AMD EPYC, Intel Xeon).", "levels of the glass in our DFT code, once with HSE06 and twice with dielectric-dependent PBE0, 6 runs (100 atoms): 221 to 456 s each on 16 vCPUs (AMD EPYC, Intel Xeon).", "melt and quench of the insulator on the channel with PET-MAD, 10 runs (282 atoms): 940 to 3,531 s each on 16 vCPUs (AMD EPYC, Intel Xeon).", "r²SCAN relaxation of the stack in our DFT code, 10 runs (372 atoms): 369 to 1,076 s each on 16 vCPUs (AMD EPYC, Intel Xeon)."]}